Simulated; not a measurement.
{"material": "Hf0.5Zr0.5O2, as a (101) film at +3% biaxial strain", "series": ["Hf0.5Zr0.5O2, in a cell of 32 formula units, as a film at +3% strain: the film's plane changes", "Hf0.5Zr0.5O2, in a cell of 32 formula units, as a (101) film: the strain changes", "Fluorite oxides, in a cell of 32 formula units, as a (101) film at +3% strain: the host changes"], "method": "Plane-wave PAW DFT in our DFT code, with static nuclei, in a neutral periodic cell of 32 formula units, Hf16Zr16O64. Structures were searched with the learned potential PET-MAD, which also proposed the steps, and relaxed on r²SCAN+rVV10's forces at the k-point (¼, ¼, ¼). Values in r²SCAN, PBEsol and LDA are each relaxed again in that functional, on its own lattice, and HSE06's are single points on the r²SCAN+rVV10 structures. Energies, gaps and charges are taken on four k-points that include Γ, after a search for lower electronic states, which also tries spin in the main method, and in the others if the gap is narrow. A gap is between the last filled and the first empty level there, a defect's included. The smooth cutoff is centred at 570 eV, or 510 eV in HSE06. The film is a bulk cell with no surfaces, whose plane is held at this strain from the same composition's stress-free polar phase (positive is tensile). It can stretch and shear out of that plane. The polar phase's long axis is a, its polar and spacer layers alternate along b, and its polar axis is c. Space groups are those of the pure oxides. The starting state was tested for a plateau by relaxing its atoms further, towards 0.001 eV/Å, and then its cell if they moved, and any fall of over 0.5 meV per formula unit was kept. The reversed states and any minimum on a route weren't tested so. The cations are in one fixed quasi-random arrangement. Coordinations are Hoppe's effective ones, with their weighted bond lengths. Uniform reversal is a climbing elastic band on which the rows of anions along c are held in step, as is the ions' net shift along a and b. The atoms are otherwise free. A barrier is its top over the starting state. That top wasn't tested for a second unstable direction, so a lower way may lie beside it. The polarisation is half the charge that a reversal moves along c, by Berry phases. Those phases, and the images' and the reversed state's energies, are at (¼, ¼, ¼). The steepest slope is the field along c at which the band's own path would run downhill throughout. Nothing is relaxed in a field, so it only estimates the intrinsic coercive field. Real films switch by nuclei and moving walls, at lower fields. The free path holds no atoms, and its barrier depends on the cell's size. It was searched with PET-MAD, on which its way between the saddles rests. The other methods have only the saddle that is highest in the main one.", "known_errors": ["The checks against measurements give mean differences, for r²SCAN+rVV10 unless another method is named. Our marks were set beforehand. A value's is in brackets, and changes between compositions or stresses have to be within 50% of their size, with 80% going the right way.", "The polarisation by the tetragonal route, against spontaneous ones inferred from Y-doped HfO2 films: 12% off on 3 values (mark 20%). This met our marks.", "That polarisation, against √3 times the remanent one of (111) HfO2 films with Ce, Y or Zr: 2.1 times as large on 5 values (mark 20%); the changes are 46% off; 2 of 2 go the right way. This missed our marks. A remanent value counts only the part of a film that is polar and switches.", "The steepest slope of a uniform reversal's energy against its polarisation, on the route where it's least, against the coercive fields along c of (111) HfO2 films with Ce, Y or Zr: 7.7 times as large on 5 values (mark 50%). This missed our marks. Films switch by nuclei and moving walls.", "Barriers have no measured values. Other dopants weren't checked, nor the effects of vacancies or strain.", "VASP's r²SCAN+rVV10 differs by 4% on 22 barriers (of 74 meV per formula unit on average).", "In undoped crystals, on 24 barriers (of 106 meV per formula unit on average), the differences from the RPA are 5% for r²SCAN+rVV10, 7% for r²SCAN, 5% for PBEsol, 9% for LDA and 12% for HSE06.", "The free path is searched twice, the second time harder, and the lower sound one is kept. ", "Our DFT code warns that the Berry phases' mesh is coarse, but 2×2×4 k-points changed 15 polarisations by 0.3% at most.", "Another quasi-random arrangement of the dopants changed 48 uniform barriers by 11% on average, and 37 meV per formula unit at most."], "doubts": ["Some of these results are doubtful; see the notes after them."], "starting_state": {"r²SCAN+rVV10": {"a_b_c_A": [5.272, 5.191, 5.075], "angles_deg": [89.9, 93.1, 89.9], "volume_per_cation_site_A3": 34.67, "by_element": {"Hf": {"coordination": 6.6, "bond_A": 2.145, "bader_charge_e": 2.74}, "Zr": {"coordination": 6.5, "bond_A": 2.154, "bader_charge_e": 2.69}, "O": {"coordination": 3.3, "bond_A": 2.151, "bader_charge_e": -1.36}}, "mean_anion_shifts_from_fluorite_A": {"tetragonal_along_a": 0.368, "polar_along_c": 0.244, "antipolar_along_c": 0.245}, "mean_stress_in_the_plane_GPa": 9.3}, "gap_eV": {"r²SCAN+rVV10": 4.42, "HSE06": 5.56}}, "uniform_reversal": {"by the tetragonal structure": {"motion": "The threefold oxygens go back through their fluorite sites, and the same layers end polar.", "barrier_meV_per_formula_unit": null, "polarisation_uC_per_cm2": {"r²SCAN+rVV10": 43.0, "r²SCAN": 38.5, "PBEsol": 43.7, "LDA": 47.5}, "reversed_state's_energy_meV_per_formula_unit": {"r²SCAN+rVV10": 0.0, "r²SCAN": -0.1, "PBEsol": -0.1, "LDA": -0.1}, "no_field": "The r²SCAN+rVV10 band left this route.", "r²SCAN+rVV10": {"tetragonal_minimum": "a distorted one, in which only 28% of the Hf and Zr that could have eight bonds keep them", "note": "A structure on the way lies below both polar states, so they're only metastable against it.", "polarisation_normal_to_the_film_uC_per_cm2": 30.1, "anions'_mean_travel_against_the_cations_A": 0.487, "effective_charge_of_an_anion_over_that_travel_e": -1.91, "images": {"charge_switched_uC_per_cm2": [0.0, 2.6, 6.9, 9.9, 12.0, 12.7, 12.9, 12.5, 12.9, 14.4, 17.4, 21.9, 28.0, 35.5, 39.8, 40.4, 40.6, 40.7, 41.9, 42.8, 43.6, 44.5, 44.8, 45.3, 45.8, 41.7, 53.9, 61.9, 68.0, 71.8, 73.0, 73.5, 74.1, 76.2, 79.1, 83.0, 86.0], "energy_meV_per_formula_unit": [0.0, 2.3, 1.4, -7.1, -17.4, -22.4, -23.8, -24.0, -23.5, -19.6, -11.6, 0.1, 8.6, 8.4, 8.7, 14.2, 18.5, 19.2, 14.6, 11.8, 15.1, 20.0, 20.9, 15.8, 8.3, -29.5, 9.1, 3.5, -11.3, -21.3, -24.3, -22.6, -16.3, -6.5, 1.1, 2.3, 0.0], "largest_force_left_eV_per_A": 0.08}}, "top": {"r²SCAN+rVV10": {"a_b_c_A": [5.23, 5.191, 5.049], "angles_deg": [90.2, 93.9, 90.2], "volume_per_cation_site_A3": 34.19, "by_element": {"Hf": {"coordination": 6.1, "bond_A": 2.117, "bader_charge_e": 2.73}, "Zr": {"coordination": 6.4, "bond_A": 2.144, "bader_charge_e": 2.69}, "O": {"coordination": 3.2, "bond_A": 2.132, "bader_charge_e": -1.36}}, "mean_anion_shifts_from_fluorite_A": {"tetragonal_along_a": 0.319, "polar_along_c": -0.009, "antipolar_along_c": -0.086}, "mean_stress_in_the_plane_GPa": 2.8}, "gap_eV": {"r²SCAN+rVV10": 4.63, "HSE06": 5.77}}}, "with the layers changing roles": {"motion": "The spacer layers turn polar as the polar ones turn into spacers. Halfway is the Pbcn structure, or the tetragonal one where the antipolar shift vanishes.", "barrier_meV_per_formula_unit": {"r²SCAN+rVV10": 67.8, "r²SCAN": 1.7, "HSE06": 27.3}, "HSE06_along_the_band": {"about": "The r²SCAN+rVV10 top is image 16, where the start is 0. HSE06 was run on each inner image whose r²SCAN+rVV10 energy over the start is positive and exceeds 80% of HSE06's at that top, and its highest counts as its top. Its own path wasn't relaxed.", "energy_by_image_meV_per_formula_unit": {"12": 6.0, "13": 19.7, "14": 27.3, "15": 24.9, "16": 19.4, "17": 25.5, "18": 26.5, "19": 17.8, "20": 5.7}}, "another_way": "In r²SCAN+rVV10 this band keeps an antipolar shift halfway, as the Pbcn structure does. A second band to the same state, begun by the tetragonal structure, has a barrier of 12.7 meV per formula unit. So this route's other values aren't for the lowest way to that state. It's also under the other routes' barriers to reversal.", "polarisation_uC_per_cm2": {"r²SCAN+rVV10": 43.1, "r²SCAN": 38.6, "PBEsol": 43.8, "LDA": 47.7}, "steepest_slope_as_a_field_there_and_back_MV_per_cm": {"r²SCAN": [17.4, 26.7]}, "reversed_state's_energy_meV_per_formula_unit": {"r²SCAN+rVV10": 1.7, "r²SCAN": 1.6, "PBEsol": 1.5, "LDA": 1.7}, "no_field": "In r²SCAN+rVV10, PBEsol and LDA the band takes another way, or is too irregular for one.", "antipolar_shift_near_halfway_A": {"r²SCAN+rVV10": 0.34, "r²SCAN": 0.26, "PBEsol": 0.36, "LDA": 0.2}, "r²SCAN+rVV10": {"note": "A structure on the way lies below both polar states, so they're only metastable against it.", "polarisation_normal_to_the_film_uC_per_cm2": 30.2, "anions'_mean_travel_against_the_cations_A": 0.489, "effective_charge_of_an_anion_over_that_travel_e": -1.91, "images": {"charge_switched_uC_per_cm2": [0.0, 3.3, 7.6, 10.1, 11.9, 12.7, 12.8, 13.8, 16.3, 22.1, 31.6, 41.9, 34.5, 36.8, 39.0, 41.3, 43.4, 46.7, 50.8, 55.4, 60.3, 69.9, 78.4, 86.3], "energy_meV_per_formula_unit": [0.0, 2.3, 0.9, -6.9, -16.7, -22.3, -23.8, -22.5, -16.3, -1.8, 8.9, 2.0, 24.5, 44.5, 60.4, 66.8, 68.0, 66.3, 58.3, 40.8, 21.3, 14.2, 6.1, 1.7], "largest_force_left_eV_per_A": 0.04}}, "top": {"r²SCAN+rVV10": {"a_b_c_A": [5.533, 5.191, 5.099], "angles_deg": [89.9, 89.8, 89.9], "volume_per_cation_site_A3": 36.61, "by_element": {"Hf": {"coordination": 5.8, "bond_A": 2.092, "bader_charge_e": 2.74}, "Zr": {"coordination": 5.7, "bond_A": 2.106, "bader_charge_e": 2.7}, "O": {"coordination": 2.9, "bond_A": 2.099, "bader_charge_e": -1.36}}, "mean_anion_shifts_from_fluorite_A": {"tetragonal_along_a": 0.519, "polar_along_c": -0.003, "antipolar_along_c": 0.336}, "mean_stress_in_the_plane_GPa": 5.2}, "gap_eV": {"r²SCAN+rVV10": 5.07, "HSE06": 6.22}}}, "across the cation planes": {"motion": "The threefold oxygens go on through a plane of cations, by the Pbcm structure. That moves charge the opposite way to the other two routes.", "barrier_meV_per_formula_unit": {"r²SCAN+rVV10": 195.2, "r²SCAN": 208.7, "PBEsol": 195.5, "LDA": 195.2, "HSE06": 226.1}, "polarisation_uC_per_cm2": {"r²SCAN+rVV10": 74.1, "r²SCAN": 77.9, "PBEsol": 73.8, "LDA": 72.1}, "steepest_slope_as_a_field_there_and_back_MV_per_cm": {"r²SCAN+rVV10": [18.1, 18.0], "r²SCAN": [18.7, 18.6], "PBEsol": [18.5, 18.4], "LDA": [19.0, 18.9]}, "reversed_state's_energy_meV_per_formula_unit": {"r²SCAN+rVV10": 1.8, "r²SCAN": 1.6, "PBEsol": 1.5, "LDA": 1.8}, "r²SCAN+rVV10": {"polarisation_normal_to_the_film_uC_per_cm2": 52.0, "anions'_mean_travel_against_the_cations_A": 0.78, "effective_charge_of_an_anion_over_that_travel_e": -2.06, "images": {"charge_switched_uC_per_cm2": [0.0, 9.5, 21.8, 37.9, 55.7, 74.6, 92.6, 110.0, 126.2, 138.8, 148.3], "energy_meV_per_formula_unit": [0.0, 10.7, 48.2, 110.2, 169.9, 194.8, 171.8, 114.2, 51.7, 12.9, 1.8], "largest_force_left_eV_per_A": 0.04}}, "top": {"r²SCAN+rVV10": {"a_b_c_A": [5.279, 5.191, 5.01], "angles_deg": [90.1, 93.8, 90.1], "volume_per_cation_site_A3": 34.25, "by_element": {"Hf": {"coordination": 6.0, "bond_A": 2.132, "bader_charge_e": 2.73}, "Zr": {"coordination": 6.0, "bond_A": 2.148, "bader_charge_e": 2.68}, "O": {"coordination": 3.0, "bond_A": 2.127, "bader_charge_e": -1.35}}, "mean_anion_shifts_from_fluorite_A": {"tetragonal_along_a": 0.349, "polar_along_c": 0.628, "antipolar_along_c": 0.628}, "mean_stress_in_the_plane_GPa": 13.3}, "gap_eV": {"r²SCAN+rVV10": 4.5, "HSE06": 5.46}}}}, "easiest_uniform_route": {"r²SCAN+rVV10": "with the layers changing roles", "r²SCAN": "with the layers changing roles", "HSE06": "with the layers changing roles", "note": "r²SCAN+rVV10 counts the second band with the layers changing roles. The other methods have only the first bands."}, "lowest_free_path_found": {"search": "PET-MAD relaxed 14 paths, towards 3 reversed states. The one that was kept, by its r²SCAN+rVV10 top, began as the route with the layers changing roles, taken as a moving front. It has 2 high summits in PET-MAD, of which r²SCAN+rVV10 refined 1. No path began from the second, lower band with the layers changing roles, which might have led to a lower one.", "barrier_meV_per_formula_unit": {"r²SCAN+rVV10": 9.1, "LDA": 10.6}, "note": "Its rows of oxygen are in step at its top, as at a saddle of uniform reversal, though a single atom can lead the motion there. That top is lower than the bands above found.", "PET-MAD": {"deepest_well_on_the_way_under_both_polar_states_meV_per_formula_unit": 18}, "r²SCAN+rVV10": {"barrier_eV_per_cell": 0.29, "rows_of_oxygen_at_the_top": {"under a fifth of the way": 0, "on their way": 16, "over four fifths of the way": 0}}, "top": {"r²SCAN+rVV10": {"a_b_c_A": [5.251, 5.191, 5.037], "angles_deg": [90.0, 93.8, 90.0], "volume_per_cation_site_A3": 34.25, "by_element": {"Hf": {"coordination": 6.4, "bond_A": 2.113, "bader_charge_e": 2.73}, "Zr": {"coordination": 6.5, "bond_A": 2.13, "bader_charge_e": 2.69}, "O": {"coordination": 3.3, "bond_A": 2.124, "bader_charge_e": -1.35}}, "mean_anion_shifts_from_fluorite_A": {"tetragonal_along_a": 0.395, "polar_along_c": -0.08, "antipolar_along_c": 0.258}, "mean_stress_in_the_plane_GPa": -2.7}, "gap_eV": {"r²SCAN+rVV10": 4.46, "HSE06": 5.58}}}, "changes": {"from": "Hf0.5Zr0.5O2, as a (101) film at 0% biaxial strain", "the barrier to uniform reversal with the layers changing roles, in meV per formula unit": {"r²SCAN+rVV10": -8.4, "r²SCAN": -54.1, "HSE06": -16.3, "methods_agree_on_the_sign": "yes among these, but there is no value in PBEsol and LDA"}, "the barrier to uniform reversal across the cation planes, in meV per formula unit": {"r²SCAN+rVV10": 41.3, "r²SCAN": 41.4, "PBEsol": 37.7, "LDA": 40.5, "HSE06": 40.9, "methods_agree_on_the_sign": "yes"}, "the barrier on the lowest free path found, in meV per formula unit": {"r²SCAN+rVV10": -48.2, "LDA": -45.7, "methods_agree_on_the_sign": "yes among these, but there is no value in r²SCAN and PBEsol", "note": "The two paths lead to different reversed states, by different routes, which the methods can rank differently. The two paths differ in kind, as only one has its rows in step at its top."}, "the polarisation that reverses by the tetragonal structure, in μC/cm²": {"r²SCAN+rVV10": -10.9, "r²SCAN": -13.5, "PBEsol": -10.8, "LDA": -9.2, "methods_agree_on_the_sign": "yes"}, "the polarisation that reverses across the cation planes, in μC/cm²": {"r²SCAN+rVV10": 6.8, "r²SCAN": 9.4, "PBEsol": 6.9, "LDA": 5.3, "methods_agree_on_the_sign": "yes"}}, "r²SCAN+rVV10_structure_at_the_top_with_the_layers_changing_roles": {"cell_A": [[11.063, 0.016, -0.235], [0.0, 10.382, 0.0], [0.247, 0.016, 10.195]], "fractional_positions": {"Hf": "0.0261 0.9986 0.0165; 0.0255 0.9994 0.5168; 0.9744 0.2485 0.7641; 0.0252 0.5001 0.5166; 0.9734 0.7506 0.2669; 0.2762 0.2516 0.5167; 0.2767 0.7510 0.5173; 0.4738 0.2504 0.2651; 0.4742 0.2509 0.7672; 0.5261 0.4980 0.0182; 0.5264 0.4990 0.5162; 0.4744 0.7485 0.2644; 0.7228 0.0013 0.7658; 0.7770 0.2492 0.0158; 0.7749 0.2509 0.5169; 0.7761 0.7511 0.0164", "Zr": "0.9761 0.2494 0.2666; 0.0225 0.4989 0.0168; 0.9760 0.7499 0.7645; 0.2266 0.9994 0.2666; 0.2269 0.0024 0.7646; 0.2718 0.2517 0.0171; 0.2262 0.5012 0.2663; 0.2258 0.5017 0.7650; 0.2726 0.7500 0.0161; 0.5232 0.9986 0.0174; 0.5238 0.0012 0.5150; 0.4775 0.7483 0.7655; 0.7272 0.0024 0.2644; 0.7273 0.5013 0.2656; 0.7258 0.4995 0.7668; 0.7719 0.7531 0.5180", "O": "0.1703 0.1117 0.1087; 0.0765 0.1102 0.3578; 0.1711 0.1153 0.6068; 0.0768 0.1137 0.8589; 0.0810 0.3838 0.1719; 0.1717 0.3876 0.4255; 0.0769 0.3874 0.6745; 0.1726 0.3894 0.9232; 0.1709 0.6120 0.1084; 0.0745 0.6112 0.3566; 0.1692 0.6159 0.6071; 0.0773 0.6133 0.8595; 0.0798 0.8838 0.1729; 0.1731 0.8875 0.4259; 0.0792 0.8882 0.6739; 0.1729 0.8902 0.9237; 0.4206 0.1369 0.1090; 0.3272 0.1393 0.3583; 0.4209 0.1386 0.6087; 0.3273 0.1404 0.8580; 0.3295 0.3631 0.1740; 0.4222 0.3640 0.4237; 0.3283 0.3626 0.6741; 0.4227 0.3640 0.9241; 0.4212 0.6344 0.1087; 0.3259 0.6407 0.3574; 0.4196 0.6347 0.6077; 0.3264 0.6397 0.8573; 0.3306 0.8629 0.1734; 0.4231 0.8614 0.4236; 0.3301 0.8643 0.6729; 0.4226 0.8617 0.9231; 0.6711 0.1145 0.1068; 0.5768 0.1148 0.3573; 0.6720 0.1145 0.6081; 0.5758 0.1109 0.8563; 0.5790 0.3860 0.1753; 0.6732 0.3895 0.4256; 0.5778 0.3855 0.6734; 0.6726 0.3857 0.9252; 0.6715 0.6134 0.1069; 0.5763 0.6130 0.3584; 0.6686 0.6142 0.6100; 0.5759 0.6093 0.8590; 0.5793 0.8853 0.1744; 0.6731 0.8910 0.4234; 0.5807 0.8862 0.6719; 0.6731 0.8864 0.9233; 0.9204 0.1342 0.1090; 0.8262 0.1408 0.3586; 0.9222 0.1376 0.6061; 0.8267 0.1371 0.8568; 0.8304 0.3644 0.1712; 0.9215 0.3649 0.4242; 0.8279 0.3610 0.6750; 0.9227 0.3600 0.9230; 0.9207 0.6375 0.1092; 0.8254 0.6423 0.3574; 0.9193 0.6353 0.6078; 0.8269 0.6379 0.8590; 0.8295 0.8633 0.1733; 0.9229 0.8648 0.4237; 0.8292 0.8661 0.6742; 0.9237 0.8616 0.9253"}}, "notes_on_the_results": {"doubts": ["In r²SCAN+rVV10 the band by the tetragonal structure falls into another phase, and has its top between two forms of that, so its top (21.1 meV per formula unit) isn't counted as this route's barrier, and nor are the other methods'.", "The free path reaches the same state as the route with the layers changing roles over a lower top whose rows are also in step, so that band's barrier may be only an upper bound. The rest of the free path needn't be uniform, though.", "In PBEsol the band with the layers changing roles falls into another phase, and has its top between two forms of that, so its top (5.4 meV per formula unit) isn't counted as this route's barrier.", "In LDA the band with the layers changing roles falls into another phase, and has its top between two forms of that, so its top (16.0 meV per formula unit) isn't counted as this route's barrier.", "In r²SCAN+rVV10 the band with the layers changing roles turns sharply at its highest image, which thus wasn't climbing when the band ended. So that barrier is only that image's height, and may be no saddle's.", "In PET-MAD the free path passes through a structure 18 meV per formula unit below both polar states. The barrier that is given counts from the start, and the climb out of that structure is larger.", "The structure found as the free path's top lies no higher than an end of its path in r²SCAN (-2.3 meV per formula unit), PBEsol (0.3 meV per formula unit) and HSE06 (-3.7 meV per formula unit), so it's no top there, and isn't given as a barrier."]}, "run_times": ["tighter r²SCAN+rVV10 relaxations of the phases in our DFT code, 7 runs (96 atoms): 50 to 124 s each on 8 vCPUs (AMD EPYC 9755, Intel Xeon, Intel Xeon 6975P-C).", "one route's r²SCAN+rVV10 relaxations and elastic bands in our DFT code, with starts and steps from PET-MAD, 5 runs (96 atoms): 601 to 4,156 s each on 8 vCPUs (AMD EPYC 9755).", "a search for paths with PET-MAD, and its r²SCAN+rVV10 saddles in our DFT code, 2 runs (96 atoms): 1,129 to 1,806 s each on 16 vCPUs (Intel Xeon 6975P-C).", "r²SCAN+rVV10 single points in our DFT code, with a search for lower electronic states and Bader charges (96 atoms): 1,964 s on 8 vCPUs (AMD EPYC 9755).", "the phases, bands and saddle relaxed again in r²SCAN, in our DFT code, with steps from PET-MAD (96 atoms): 8,856 s on 8 vCPUs (AMD EPYC 9755).", "tighter r²SCAN relaxations of the phases in our DFT code (96 atoms): 401 s on 8 vCPUs (AMD EPYC 9755).", "r²SCAN single points in our DFT code, with a search for lower electronic states (96 atoms): 1,127 s on 8 vCPUs (AMD EPYC 9755).", "the phases, bands and saddle relaxed again in PBEsol, in our DFT code, with steps from PET-MAD (96 atoms): 7,595 s on 8 vCPUs (AMD EPYC 9755).", "tighter PBEsol relaxations of the phases in our DFT code (96 atoms): 233 s on 8 vCPUs (AMD EPYC 9755).", "PBEsol single points in our DFT code, with a search for lower electronic states (96 atoms): 287 s on 8 vCPUs (AMD EPYC 9755).", "the phases, bands and saddle relaxed again in LDA, in our DFT code, with steps from PET-MAD (96 atoms): 4,348 s on 8 vCPUs (AMD EPYC 9755).", "tighter LDA relaxations of the phases in our DFT code (96 atoms): 236 s on 8 vCPUs (AMD EPYC 9755).", "LDA single points in our DFT code, with a search for lower electronic states (96 atoms): 227 s on 8 vCPUs (AMD EPYC 9755).", "HSE06 single points in our DFT code, with a search for lower electronic states, 2 runs (96 atoms): 72 to 82 s each on one H100.", "r²SCAN+rVV10 single points in our DFT code, with a search for lower electronic states and Berry phases (96 atoms): 4,890 s on 8 vCPUs (AMD EPYC 9755).", "r²SCAN single points in our DFT code, with a search for lower electronic states and Berry phases (96 atoms): 4,847 s on 8 vCPUs (AMD EPYC 9755).", "PBEsol single points in our DFT code, with a search for lower electronic states and Berry phases (96 atoms): 1,187 s on 8 vCPUs (AMD EPYC 9755).", "LDA single points in our DFT code, with a search for lower electronic states and Berry phases (96 atoms): 1,114 s on 8 vCPUs (AMD EPYC 9755).", "r²SCAN+rVV10 single points in our DFT code, with a search for lower electronic states (96 atoms): 249 s on 8 vCPUs (AMD EPYC 9755)."]}